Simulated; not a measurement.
{"series": "Ions by the loss of NH2 from Ga(NH2)ₙ, in the gas", "what_changes": "the number of NH2 ligands, n", "about": "These values are gathered from the members' own records, and the series may have further members that aren't given here. A pair of members is compared in the methods that have both. The methods disagree on it if two put it in opposite orders, each by more than any stated margin, and it's otherwise too close to tell if one is within that margin. Signs are counted likewise. A percentage is null where the mean size is within the margin. Agreement between methods doesn't show that they're right.", "quantities": [{"quantity": "the threshold at 0 K of dissociative attachment, with the electron on what is lost, in eV", "methods_and_checks": ["A threshold is the least energy that an electron has to bring for the parts at rest, with no barrier or resonance calculated, and a negative one means that the step gives out energy. Single points in PySCF, in a triple-zeta basis with diffuse functions (quadruple zeta for CCSD(T)), on ωB97X-D3(BJ) structures, with a shared spin–orbit shift and, unless the value is vertical, zero-point energy. A member may never have been made. Each ion has the lowest form that any start reached. Other isomers weren't searched for, and may lie lower. Thresholds of attachment aren't checked against measurements."], "members": [{"member": "e⁻ + Ga(NH2) → Ga + NH2⁻", "ωB97M-V": 2.99, "PBE0-D3(BJ)": 3.04, "r²SCAN-D4": 3.04, "B2GP-PLYP-D3(BJ)": 3.04, "CCSD(T)": 2.97}, {"member": "e⁻ + Ga(NH2)2 → Ga(NH2) + NH2⁻", "ωB97M-V": 0.89, "PBE0-D3(BJ)": 1.1, "r²SCAN-D4": 1.14, "B2GP-PLYP-D3(BJ)": 0.99, "CCSD(T)": 0.9}, {"member": "e⁻ + Ga(NH2)3 → Ga(NH2)2 + NH2⁻", "ωB97M-V": 3.15, "PBE0-D3(BJ)": 3.14, "r²SCAN-D4": 3.03, "B2GP-PLYP-D3(BJ)": 3.17, "CCSD(T)": 3.16}], "agreement": {"margin": 0.05, "all methods": {"on_each_member's_sign": {"agree": 3, "disagree": 0}, "on_each_pair's_order": {"agree": 2, "disagree": 0, "too_close_to_tell": 1}}, "PBE0-D3(BJ) against ωB97M-V": {"on_each_member's_sign": {"agree": 3, "disagree": 0}, "on_each_pair's_order": {"agree": 3, "disagree": 0}, "mean_difference": 0.0833, "mean_absolute_difference_as_percent_of_the_mean_size": 3.8, "mean_absolute_difference_in_changes_between_members_as_percent_of_their_mean_size": 9.7}, "r²SCAN-D4 against ωB97M-V": {"on_each_member's_sign": {"agree": 3, "disagree": 0}, "on_each_pair's_order": {"agree": 2, "disagree": 0, "too_close_to_tell": 1}, "mean_difference": 0.06, "mean_absolute_difference_as_percent_of_the_mean_size": 6.0, "mean_absolute_difference_in_changes_between_members_as_percent_of_their_mean_size": 16.4}, "B2GP-PLYP-D3(BJ) against ωB97M-V": {"on_each_member's_sign": {"agree": 3, "disagree": 0}, "on_each_pair's_order": {"agree": 3, "disagree": 0}, "mean_difference": 0.0567, "mean_absolute_difference_as_percent_of_the_mean_size": 2.4, "mean_absolute_difference_in_changes_between_members_as_percent_of_their_mean_size": 3.5}, "CCSD(T) against ωB97M-V": {"on_each_member's_sign": {"agree": 3, "disagree": 0}, "on_each_pair's_order": {"agree": 3, "disagree": 0}, "mean_difference": 0.0, "mean_absolute_difference_as_percent_of_the_mean_size": 0.6, "mean_absolute_difference_in_changes_between_members_as_percent_of_their_mean_size": 1.3}}}, {"quantity": "the threshold at 0 K of dissociative ionisation, in eV", "methods_and_checks": ["A threshold is the least energy that an electron has to bring for the parts at rest, with no barrier or resonance calculated, and a negative one means that the step gives out energy. Single points in PySCF, in a triple-zeta basis with diffuse functions (quadruple zeta for CCSD(T)), on ωB97X-D3(BJ) structures, with a shared spin–orbit shift and, unless the value is vertical, zero-point energy. A member may never have been made. Each ion has the lowest form that any start reached. Other isomers weren't searched for, and may lie lower. The check that follows covers only the members that are marked as within it. On 16 measured thresholds of dissociative ionisation (of halomethanes, three hydrides and three carbonyls), ωB97M-V is off by a mean of 0.25 eV (2.1%), which passes the limit of 3% that was set beforehand, as do its trends."], "members": [{"member": "e⁻ + Ga(NH2) → Ga⁺ + NH2 + 2 e⁻", "ωB97M-V": 9.58, "PBE0-D3(BJ)": 9.61, "r²SCAN-D4": 9.73, "B2GP-PLYP-D3(BJ)": 9.63, "CCSD(T)": 9.67}, {"member": "e⁻ + Ga(NH2)2 → Ga(NH2)⁺ + NH2 + 2 e⁻", "ωB97M-V": 10.06, "PBE0-D3(BJ)": 10.08, "r²SCAN-D4": 10.2, "B2GP-PLYP-D3(BJ)": 10.15, "CCSD(T)": 10.22}, {"member": "e⁻ + Ga(NH2)3 → Ga(NH2)2⁺ + NH2 + 2 e⁻", "ωB97M-V": 10.4, "PBE0-D3(BJ)": 10.3, "r²SCAN-D4": 10.31, "B2GP-PLYP-D3(BJ)": 10.4, "CCSD(T)": 10.53}], "agreement": {"margin": 0.05, "all methods": {"on_each_member's_sign": {"agree": 3, "disagree": 0}, "on_each_pair's_order": {"agree": 3, "disagree": 0}}, "PBE0-D3(BJ) against ωB97M-V": {"on_each_member's_sign": {"agree": 3, "disagree": 0}, "on_each_pair's_order": {"agree": 3, "disagree": 0}, "mean_difference": -0.0167, "mean_absolute_difference_as_percent_of_the_mean_size": 0.5, "mean_absolute_difference_in_changes_between_members_as_percent_of_their_mean_size": 15.9}, "r²SCAN-D4 against ωB97M-V": {"on_each_member's_sign": {"agree": 3, "disagree": 0}, "on_each_pair's_order": {"agree": 3, "disagree": 0}, "mean_difference": 0.0667, "mean_absolute_difference_as_percent_of_the_mean_size": 1.3, "mean_absolute_difference_in_changes_between_members_as_percent_of_their_mean_size": 29.3}, "B2GP-PLYP-D3(BJ) against ωB97M-V": {"on_each_member's_sign": {"agree": 3, "disagree": 0}, "on_each_pair's_order": {"agree": 3, "disagree": 0}, "mean_difference": 0.0467, "mean_absolute_difference_as_percent_of_the_mean_size": 0.5, "mean_absolute_difference_in_changes_between_members_as_percent_of_their_mean_size": 11.0}, "CCSD(T) against ωB97M-V": {"on_each_member's_sign": {"agree": 3, "disagree": 0}, "on_each_pair's_order": {"agree": 3, "disagree": 0}, "mean_difference": 0.127, "mean_absolute_difference_as_percent_of_the_mean_size": 1.3, "mean_absolute_difference_in_changes_between_members_as_percent_of_their_mean_size": 8.5}}}, {"quantity": "the threshold at 0 K of dissociative attachment, with the electron on what remains, in eV", "methods_and_checks": ["A threshold is the least energy that an electron has to bring for the parts at rest, with no barrier or resonance calculated, and a negative one means that the step gives out energy. Single points in PySCF, in a triple-zeta basis with diffuse functions (quadruple zeta for CCSD(T)), on ωB97X-D3(BJ) structures, with a shared spin–orbit shift and, unless the value is vertical, zero-point energy. A member may never have been made. Each ion has the lowest form that any start reached. Other isomers weren't searched for, and may lie lower. Thresholds of attachment aren't checked against measurements."], "members": [{"member": "e⁻ + Ga(NH2) → Ga⁻ + NH2", "note": "One determinant may give only part of the spin–orbit lowering of the free Ga⁻, so thresholds that produce it may be too high.", "ωB97M-V": 3.49, "PBE0-D3(BJ)": 3.24, "r²SCAN-D4": 3.15, "B2GP-PLYP-D3(BJ)": 3.51, "CCSD(T)": 3.44}, {"member": "e⁻ + Ga(NH2)3 → Ga(NH2)2⁻ + NH2", "ωB97M-V": 2.35, "PBE0-D3(BJ)": 2.33, "r²SCAN-D4": 2.21, "B2GP-PLYP-D3(BJ)": 2.4, "CCSD(T)": 2.39}], "agreement": {"margin": 0.05, "all methods": {"on_each_member's_sign": {"agree": 2, "disagree": 0}, "on_each_pair's_order": {"agree": 1, "disagree": 0}}, "PBE0-D3(BJ) against ωB97M-V": {"on_each_member's_sign": {"agree": 2, "disagree": 0}, "on_each_pair's_order": {"agree": 1, "disagree": 0}, "mean_difference": -0.135, "mean_absolute_difference_as_percent_of_the_mean_size": 4.6, "mean_absolute_difference_in_changes_between_members_as_percent_of_their_mean_size": 20.2}, "r²SCAN-D4 against ωB97M-V": {"on_each_member's_sign": {"agree": 2, "disagree": 0}, "on_each_pair's_order": {"agree": 1, "disagree": 0}, "mean_difference": -0.24, "mean_absolute_difference_as_percent_of_the_mean_size": 8.2, "mean_absolute_difference_in_changes_between_members_as_percent_of_their_mean_size": 17.5}, "B2GP-PLYP-D3(BJ) against ωB97M-V": {"on_each_member's_sign": {"agree": 2, "disagree": 0}, "on_each_pair's_order": {"agree": 1, "disagree": 0}, "mean_difference": 0.035, "mean_absolute_difference_as_percent_of_the_mean_size": 1.2, "mean_absolute_difference_in_changes_between_members_as_percent_of_their_mean_size": 2.6}, "CCSD(T) against ωB97M-V": {"on_each_member's_sign": {"agree": 2, "disagree": 0}, "on_each_pair's_order": {"agree": 1, "disagree": 0}, "mean_difference": -0.005, "mean_absolute_difference_as_percent_of_the_mean_size": 1.5, "mean_absolute_difference_in_changes_between_members_as_percent_of_their_mean_size": 7.9}}}]}